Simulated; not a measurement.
{"step": "SiCl(CH3)2* → Si(CH3)2* + Cl*", "face": "Ir(111)", "about": "Part of a network of reactions for the thermal atomic layer deposition of Ir on itself. The slab was cut from the crystal at rev-vdW-DF2's lattice (a = 3.859 Å), and is 11.1 Å thick, with its lowest 67% of atoms held. In rev-vdW-DF2's tests of this slab with Cl, CO and an adatom, a finer k-mesh than the energies' moved an energy of adsorption by up to 0.02 eV (1.0%), a wider cell (where the site was the same) by 0.05 eV (2.3%), and more held layers by 0.06 eV (2.9%), where the percentages are of those energies' mean size.", "method": "Plane-wave PAW DFT in our DFT code. rev-vdW-DF2 made the structures and vibrations, from starts that learned potentials proposed, and r²SCAN+rVV10, optB88-vdW and RPBE are single points on those structures. optB88-vdW is close kin to rev-vdW-DF2, so their agreement shows little, and RPBE has no dispersion, so it binds large fragments too weakly. A star marks what is adsorbed. Each fragment is alone in its cell on a clean face, where a film that grows is crowded and rough. Energies are electronic, with no zero-point energy unless they say so. The slab is Ir96, with its lowest 64 atoms held, in a cell of 1.03 nm² by 27.5 Å, with a dipole correction. Its k-mesh is 2×2 shifted for structures and 3×3 shifted for energies, which are extrapolated from a Gaussian smearing of 0.2 eV. Each energy had a search for lower electronic states. rev-vdW-DF2's also tested for a magnet, and the other methods have spin only where it found one. Wavenumbers are with the slab held still, so by the reduced mass the stretch of a bond to one of its atoms is too low, by up to about half where that atom is much the lighter. Reactants and products are each at their lowest found, and apart, from runs that aren't among those timed here. Atoms count as bonded within 1.22 times the sum of their covalent radii plus 0.1 Å, and hollows of different stacking aren't told apart.", "search": "The learned potential PET-MAD began 18 scans and 40 guesses with the bonds half made, and refined the lowest, which it also tried at 24 other places. Another learned potential climbed from 32 copies of the lowest tops. DFT tried 3 of the lowest paths, and a lower one may exist. Moves between sites and conformers are taken to be faster than the step. One calculator jumped between all these structures, which is the likely cause of any warning on its trajectory's energy.", "known_errors": ["Against 15 barriers of small molecules on Ru, Rh, Ir and NiAl, derived from measurements (three are those of functionals that match molecular beams, one of them RPBE), the mean absolute error was 0.41 eV (46% of the mean size) in rev-vdW-DF2, 0.50 (55%) in r²SCAN+rVV10, 0.35 (39%) in optB88-vdW and 0.16 (18%) in RPBE. On average rev-vdW-DF2 put the 7 from the gas 0.56 eV (77%) too low, the 5 splittings on the surface 0.29 eV (31%) too low and the 3 recombinations 0.28 eV (22%) too high. In rev-vdW-DF2, 29 differences between them of over 0.2 eV (0.87 on average) were 58% off, and 86% had the right sign. So rev-vdW-DF2 missed our pass mark (0.2 eV and 25%, with differences under 50% off and 85% right in sign). RPBE met it. Trends between faces are barely tested. No measured case had a halogen, a precursor or a large ligand, or was on Mo or a silicide.", "A random 162 steps were searched again on PET-MAD alone, about three times as hard and from another seed. In rev-vdW-DF2 its top was over 0.1 eV lower (about 14% of a typical barrier) in 24, and that much higher in 11. Only 10 of the lower ones were converged saddles that lead to the products, and those were at most 0.5 eV lower.", "As a test of the program alone, VASP made r²SCAN+rVV10 single points on the same structures for 1099 steps of smaller fragments without spin. Its barriers differed from our DFT code's by a mean 0.004 eV (0.6% of their mean size), and by at most 0.03."], "outcome": "The top is a saddle that was converged on DFT's forces, with a negative curvature along its mode. DFT relaxations from its two sides gave the structures before and after it. Those could stop at 0.05 eV/Å, so either may be a shelf and no true minimum.", "top_above_the_reactants_eV": {"rev-vdW-DF2": 0.43, "r²SCAN+rVV10": 0.43, "optB88-vdW": 0.48, "RPBE": 0.52, "range": "0.09 eV, 19% of their mean size (0.05 eV without RPBE)"}, "reaction_energy_eV": {"rev-vdW-DF2": -0.14, "r²SCAN+rVV10": -0.24, "optB88-vdW": -0.03, "RPBE": 0.0, "range": "0.24 eV, 234% of their mean size (0.21 eV without RPBE)", "signs": "too near zero to tell"}, "rates": {"about": "By transition-state theory, at kT/h over the highest in free energy of the top and the two sides, with no tunnelling, diffusion or count of equivalent paths. Where two fragments meet, a constant is per site, and is to be multiplied by both coverages. The adsorbate's atoms vibrate harmonically on a rigid slab, with imaginary modes and those under 50 cm⁻¹ raised to that, which understates the entropy of what is loosely bound.", "°C": [200, 300, 400], "forward": {"rev-vdW-DF2_zero_point_change_to_the_top_eV": -0.02, "rev-vdW-DF2_prefactor_over_the_top_at_300_°C_per_s": "3.6e+12", "log10_rate_constant_per_s": {"rev-vdW-DF2": [8.2, 9.0, 9.6], "r²SCAN+rVV10": [8.3, 9.0, 9.6], "optB88-vdW": [7.7, 8.6, 9.2], "RPBE": [7.3, 8.2, 8.9], "range": [1.0, 0.8, 0.7], "range_without_RPBE": [0.6, 0.4, 0.4]}}, "backward": {"rev-vdW-DF2_zero_point_change_to_the_top_eV": 0.01, "rev-vdW-DF2_prefactor_over_the_top_at_300_°C_per_s": "2.1e+12", "log10_rate_constant_per_s": {"rev-vdW-DF2": [6.2, 7.2, 8.0], "r²SCAN+rVV10": [5.2, 6.4, 7.3], "optB88-vdW": [6.9, 7.8, 8.5], "RPBE": [6.7, 7.7, 8.4], "range": [1.7, 1.4, 1.2], "range_without_RPBE": [1.7, 1.4, 1.2]}}}, "in_rev-vdW-DF2": {"apart": {"SiCl(CH3)2*": "Si to 1 Ir; Cl to 1 Ir", "Si(CH3)2*": "Si to 2 Ir", "Cl*": "Cl to 3 Ir"}, "along_the_path": {"before": {"eV_against_the_top_on_the_structures_mesh": -0.4, "parting_Si5–Cl10_Å": 2.25, "bonded": "Si to 1 Ir; Cl to 1 Ir"}, "top": {"eV_against_the_top_on_the_structures_mesh": 0.0, "parting_Si5–Cl10_Å": 2.56, "bonded": "Si to 2 Ir; Cl to 1 Ir"}, "after": {"eV_against_the_top_on_the_structures_mesh": -0.3, "parting_Si5–Cl10_Å": 3.29, "bonded": "Si to 2 Ir; Cl to 3 Ir"}}, "at_the_top": {"bonds_to_the_slab_Å": {"Si5–Ir(s)": [2.36, 2.56], "Cl10–Ir(s)": [2.42]}, "own_bonds_Å": {"C1–Si5": 1.88, "Si5–C6": 1.88, "Si5–Cl10": 2.56}, "bader_charge_e": 0.49, "bader_charges_e": {"C1": -0.71, "Si5": 2.21, "C6": -0.71, "Cl10": -0.44}, "work_function_eV": {"clean": 5.75, "with_it": 5.11}, "d_band_centre_of_the_bonded_atoms_when_clean_eV": -2.13, "largest_move_of_a_slab_atom_Å": 0.19, "wavenumbers_cm-1": "81i 55 57 135 142 159 170 171 182 209 251 312 639 658 729 733 767 821 1222 1232 1373 1379 1384 1391 2920 2924 2990 2991 3012 3015", "structure_Å": "C1 0.00 0.00 3.22; H2 -0.58 -0.81 2.75; H3 -0.68 0.85 3.38; H4 0.37 -0.35 4.19; Si5 1.42 0.59 2.14; C6 2.65 1.53 3.23; H7 2.76 1.03 4.20; H8 2.26 2.55 3.38; H9 3.64 1.62 2.76; Cl10 2.70 -1.61 2.44; Ir(s) 2.27 -0.83 0.19; Ir(s) 0.88 1.59 0.07"}}, "run_times": ["a search for a fragment's poses with the learned potential PET-MAD (106 atoms): 531 s on 16 vCPUs (AMD EPYC).", "a search for a step's saddles with the learned potential PET-MAD (106 atoms): 2,596 s on 16 vCPUs (Intel Xeon).", "rev-vdW-DF2 search for a saddle and its ends in our DFT code, with the learned potential PET-MAD choosing the steps (106 atoms): 1,803 s on 16 vCPUs (AMD EPYC).", "rev-vdW-DF2 relaxation of a slab in our DFT code (96 atoms): 58 s on 16 vCPUs (AMD EPYC).", "rev-vdW-DF2 single point on a slab in our DFT code, with a search for lower electronic states, 3 runs (96 to 106 atoms): 30 to 2,059 s each on 16 vCPUs (AMD EPYC, Intel Xeon).", "r²SCAN+rVV10 single point on a slab in our DFT code, with a search for lower electronic states, 2 runs (96 to 106 atoms): 206 to 233 s each on 16 vCPUs (AMD EPYC).", "optB88-vdW single point on a slab in our DFT code, with a search for lower electronic states, 2 runs (96 to 106 atoms): 52 to 157 s each on 16 vCPUs (AMD EPYC, Intel Xeon).", "RPBE single point on a slab in our DFT code, with a search for lower electronic states, 2 runs (96 to 106 atoms): 39 to 150 s each on 16 vCPUs (AMD EPYC, Intel Xeon).", "searches for saddles and their ends with a learned potential, and not DFT (106 atoms): 20 s on one shared H100.", "rev-vdW-DF2 force constants of an adsorbate by finite differences in our DFT code, 2 runs (106 atoms): 1,043 to 1,295 s each on 16 vCPUs (Intel Xeon)."]}